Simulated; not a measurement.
{"formula": "BaGd2Sc2O7", "space_group": "P4_2/mnm", "property": "infrared spectrum", "method": {"name": "r²SCAN, from the harmonic vibrations at Γ and the Born charges, with those charges from Berry phases, and with the electronic permittivity in HSE06", "program": "dft", "known_error": "In our tests of r²SCAN on 200 measured infrared and Raman lines of 41 crystals, half of the frequencies were within 1.6% and nine in ten within 7%, soft ones worst, but no intensity was compared with a measurement; none of those tests was on a magnet."}, "notes": ["In our tests HSE06's electronic permittivity was 5% below the measured one in MnO, and 7 to 25% below PBEsol+U's in four oxides.", "By symmetry, the optical modes are 11A1g + 6B1g + 11B2g + 19Eg, seen in Raman spectra alone; 10A2u + 20Eu, seen in infrared spectra alone; and 4A1u + 6A2g + 11B1u + 4B2u, seen in neither.", "Only a few kinds of bond are examined in naming a mode's motion, so it may also stretch others.", "The magnetic order has less symmetry than the atoms, and the modes are averaged over its domains, so any splitting that it causes is left out.", "The lines are at their harmonic, transverse frequencies. Stability away from Γ wasn't calculated. Intensities are areas, averaged over directions and for a mole of the formula as it's written. A relative one has the largest as 100, and is null where symmetry forbids the line. Brackets give the direction of the field that is absorbed. Only the main shares of the kinetic energy are given.", "The remaining notes are on the crystal's structure and ground state.", "The gap in r²SCAN is typically 20 to 30% too narrow, by our tests.", "r²SCAN can choose the wrong magnetic order, or give one to a crystal that really has none."], "caution": "The crystal's structure or ground state is in some doubt; see the notes after the results.", "values": {"infrared_active_lines": 30, "strongest_line_cm-1": 290, "its_intensity_km_per_mol": 2815, "total_intensity_km_per_mol": 12086, "highest_polar_longitudinal_frequency_cm-1": 717, "lines": [{"frequency_cm-1": 53, "symmetry": "Eg", "relative_intensity": null, "raman_active": true, "kinetic_energy": "Gd 76%"}, {"frequency_cm-1": 55, "symmetry": "Eu (⊥ c)", "relative_intensity": 0, "raman_active": false, "kinetic_energy": "Ba 58%, Gd 21%"}, {"frequency_cm-1": 82, "symmetry": "Eg", "relative_intensity": null, "raman_active": true, "kinetic_energy": "Gd 50%, Ba 35%"}, {"frequency_cm-1": 84, "symmetry": "Eu (⊥ c)", "relative_intensity": 2, "raman_active": false, "kinetic_energy": "Ba 71%, Gd 23%"}, {"frequency_cm-1": 86, "symmetry": "B2g", "relative_intensity": null, "raman_active": true, "kinetic_energy": "Gd 77%"}, {"frequency_cm-1": 89, "symmetry": "B1g", "relative_intensity": null, "raman_active": true, "kinetic_energy": "Ba 79%"}, {"frequency_cm-1": 91, "symmetry": "A2g", "relative_intensity": null, "raman_active": false, "kinetic_energy": "Ba 83%"}, {"frequency_cm-1": 97, "symmetry": "Eu (⊥ c)", "relative_intensity": 0, "raman_active": false, "kinetic_energy": "Gd 56%, Ba 35%"}, {"frequency_cm-1": 99, "symmetry": "Eg", "relative_intensity": null, "raman_active": true, "kinetic_energy": "Gd 42%, Ba 34%, O 17%"}, {"frequency_cm-1": 102, "symmetry": "B1u", "relative_intensity": null, "raman_active": false, "kinetic_energy": "Ba 71%"}, {"frequency_cm-1": 104, "symmetry": "A1g", "relative_intensity": null, "raman_active": true, "kinetic_energy": "Ba 64%, Gd 28%"}, {"frequency_cm-1": 110, "symmetry": "B2g", "relative_intensity": null, "raman_active": true, "kinetic_energy": "Ba 87%"}, {"frequency_cm-1": 115, "symmetry": "A1u", "relative_intensity": null, "raman_active": false, "kinetic_energy": "Gd 97%"}, {"frequency_cm-1": 116, "symmetry": "B1u", "relative_intensity": null, "raman_active": false, "kinetic_energy": "Gd 92%"}, {"frequency_cm-1": 117, "symmetry": "B1g", "relative_intensity": null, "raman_active": true, "kinetic_energy": "Gd 91%"}, {"frequency_cm-1": 120, "symmetry": "Eu (⊥ c)", "relative_intensity": 3, "raman_active": false, "kinetic_energy": "O 61%, Gd 33%"}, {"frequency_cm-1": 121, "symmetry": "A1g", "relative_intensity": null, "raman_active": true, "kinetic_energy": "Gd 67%, Ba 31%"}, {"frequency_cm-1": 127, "symmetry": "A2g", "relative_intensity": null, "raman_active": false, "kinetic_energy": "Gd 76%"}, {"frequency_cm-1": 128, "symmetry": "Eg", "relative_intensity": null, "raman_active": true, "kinetic_energy": "O 64%, Ba 24%"}, {"frequency_cm-1": 128, "symmetry": "B2u", "relative_intensity": null, "raman_active": false, "kinetic_energy": "Gd 94%"}, {"frequency_cm-1": 128, "symmetry": "A2u (∥ c)", "relative_intensity": 6, "raman_active": false, "kinetic_energy": "Ba 75%"}, {"frequency_cm-1": 138, "symmetry": "Eg", "relative_intensity": null, "raman_active": true, "kinetic_energy": "Gd 71%, O 22%"}, {"frequency_cm-1": 141, "symmetry": "B1g", "relative_intensity": null, "raman_active": true, "kinetic_energy": "O 87%"}, {"frequency_cm-1": 142, "symmetry": "Eu (⊥ c)", "relative_intensity": 0, "raman_active": false, "kinetic_energy": "Gd 59%, O 37%"}, {"frequency_cm-1": 143, "symmetry": "A2u (∥ c)", "relative_intensity": 0, "raman_active": false, "kinetic_energy": "Gd 89%"}, {"frequency_cm-1": 147, "symmetry": "B2g", "relative_intensity": null, "raman_active": true, "kinetic_energy": "Gd 90%"}, {"frequency_cm-1": 166, "symmetry": "B1u", "relative_intensity": null, "raman_active": false, "kinetic_energy": "Gd 28%, Sc 25%, Ba 25%"}, {"frequency_cm-1": 167, "symmetry": "A2g", "relative_intensity": null, "raman_active": false, "kinetic_energy": "O 83%"}, {"frequency_cm-1": 169, "symmetry": "A1g", "relative_intensity": null, "raman_active": true, "kinetic_energy": "Gd 84%"}, {"frequency_cm-1": 177, "symmetry": "Eu (⊥ c)", "relative_intensity": 38, "raman_active": false, "kinetic_energy": "O 50%, Gd 21%, Sc 21%"}, {"frequency_cm-1": 184, "symmetry": "B1u", "relative_intensity": null, "raman_active": false, "kinetic_energy": "Gd 58%, Sc 34%"}, {"frequency_cm-1": 184, "symmetry": "A2u (∥ c)", "relative_intensity": 7, "raman_active": false, "kinetic_energy": "Gd 37%, Sc 35%, O 28%"}, {"frequency_cm-1": 184, "symmetry": "A1u", "relative_intensity": null, "raman_active": false, "kinetic_energy": "O 99%"}, {"frequency_cm-1": 185, "symmetry": "Eu (⊥ c)", "relative_intensity": 18, "raman_active": false, "kinetic_energy": "O 40%, Gd 32%, Sc 26%"}, {"frequency_cm-1": 186, "symmetry": "Eg", "relative_intensity": null, "raman_active": true, "kinetic_energy": "O 42%, Sc 40%, Gd 16%"}, {"frequency_cm-1": 190, "symmetry": "Eg", "relative_intensity": null, "raman_active": true, "kinetic_energy": "Sc 41%, O 39%, Gd 19%"}, {"frequency_cm-1": 214, "symmetry": "A1g", "relative_intensity": null, "raman_active": true, "kinetic_energy": "O 90%"}, {"frequency_cm-1": 214, "symmetry": "B2g", "relative_intensity": null, "raman_active": true, "kinetic_energy": "O 92%"}, {"frequency_cm-1": 228, "symmetry": "Eg", "relative_intensity": null, "raman_active": true, "kinetic_energy": "Sc 68%, O 20%"}, {"frequency_cm-1": 238, "symmetry": "A1g", "relative_intensity": null, "raman_active": true, "kinetic_energy": "Sc 64%, O 28%"}, {"frequency_cm-1": 239, "symmetry": "B2u", "relative_intensity": null, "raman_active": false, "kinetic_energy": "O 97%"}, {"frequency_cm-1": 240, "symmetry": "B1g", "relative_intensity": null, "raman_active": true, "kinetic_energy": "O 89%"}, {"frequency_cm-1": 247, "symmetry": "B2g", "relative_intensity": null, "raman_active": true, "kinetic_energy": "Sc 60%, O 28%"}, {"frequency_cm-1": 251, "symmetry": "B1u", "relative_intensity": null, "raman_active": false, "kinetic_energy": "O 95%"}, {"frequency_cm-1": 255, "symmetry": "Eu (⊥ c)", "relative_intensity": 3, "raman_active": false, "kinetic_energy": "O 99%"}, {"frequency_cm-1": 257, "symmetry": "A2u (∥ c)", "relative_intensity": 0, "raman_active": false, "kinetic_energy": "O 96%"}, {"frequency_cm-1": 258, "symmetry": "Eu (⊥ c)", "relative_intensity": 0, "raman_active": false, "kinetic_energy": "O 95%"}, {"frequency_cm-1": 268, "symmetry": "Eu (⊥ c)", "relative_intensity": 5, "raman_active": false, "kinetic_energy": "O 90%"}, {"frequency_cm-1": 269, "symmetry": "Eg", "relative_intensity": null, "raman_active": true, "kinetic_energy": "O 93%"}, {"frequency_cm-1": 278, "symmetry": "A1g", "relative_intensity": null, "raman_active": true, "kinetic_energy": "O 95%"}, {"frequency_cm-1": 281, "symmetry": "A2g", "relative_intensity": null, "raman_active": false, "kinetic_energy": "O 87%"}, {"frequency_cm-1": 286, "symmetry": "B2g", "relative_intensity": null, "raman_active": true, "kinetic_energy": "O 99%"}, {"frequency_cm-1": 290, "symmetry": "A2u (∥ c)", "relative_intensity": 100, "raman_active": false, "kinetic_energy": "O 56%, Sc 39%", "motion": "stretches Sc–O"}, {"frequency_cm-1": 294, "symmetry": "Eu (⊥ c)", "relative_intensity": 54, "raman_active": false, "kinetic_energy": "Sc 61%, O 38%"}, {"frequency_cm-1": 299, "symmetry": "Eg", "relative_intensity": null, "raman_active": true, "kinetic_energy": "O 51%, Sc 49%"}, {"frequency_cm-1": 307, "symmetry": "B1u", "relative_intensity": null, "raman_active": false, "kinetic_energy": "O 94%"}, {"frequency_cm-1": 311, "symmetry": "Eu (⊥ c)", "relative_intensity": 30, "raman_active": false, "kinetic_energy": "Sc 56%, O 42%"}, {"frequency_cm-1": 312, "symmetry": "A2u (∥ c)", "relative_intensity": 0, "raman_active": false, "kinetic_energy": "O 92%"}, {"frequency_cm-1": 313, "symmetry": "Eg", "relative_intensity": null, "raman_active": true, "kinetic_energy": "O 71%, Sc 28%"}, {"frequency_cm-1": 320, "symmetry": "Eu (⊥ c)", "relative_intensity": 37, "raman_active": false, "kinetic_energy": "O 53%, Sc 46%"}, {"frequency_cm-1": 325, "symmetry": "A1g", "relative_intensity": null, "raman_active": true, "kinetic_energy": "O 89%"}, {"frequency_cm-1": 325, "symmetry": "Eg", "relative_intensity": null, "raman_active": true, "kinetic_energy": "O 79%, Sc 20%"}, {"frequency_cm-1": 329, "symmetry": "B2g", "relative_intensity": null, "raman_active": true, "kinetic_energy": "O 82%, Sc 18%"}, {"frequency_cm-1": 329, "symmetry": "A1u", "relative_intensity": null, "raman_active": false, "kinetic_energy": "O 92%"}, {"frequency_cm-1": 332, "symmetry": "Eu (⊥ c)", "relative_intensity": 22, "raman_active": false, "kinetic_energy": "O 75%, Sc 24%"}, {"frequency_cm-1": 353, "symmetry": "B1g", "relative_intensity": null, "raman_active": true, "kinetic_energy": "O 99%"}, {"frequency_cm-1": 359, "symmetry": "B1u", "relative_intensity": null, "raman_active": false, "kinetic_energy": "O 67%, Sc 32%"}, {"frequency_cm-1": 361, "symmetry": "B2u", "relative_intensity": null, "raman_active": false, "kinetic_energy": "O 71%, Sc 29%"}, {"frequency_cm-1": 368, "symmetry": "A2u (∥ c)", "relative_intensity": 4, "raman_active": false, "kinetic_energy": "Sc 55%, O 43%"}, {"frequency_cm-1": 376, "symmetry": "A1g", "relative_intensity": null, "raman_active": true, "kinetic_energy": "O 95%"}, {"frequency_cm-1": 378, "symmetry": "A2g", "relative_intensity": null, "raman_active": false, "kinetic_energy": "O 90%"}, {"frequency_cm-1": 387, "symmetry": "B2g", "relative_intensity": null, "raman_active": true, "kinetic_energy": "O 57%, Sc 40%"}, {"frequency_cm-1": 393, "symmetry": "B1u", "relative_intensity": null, "raman_active": false, "kinetic_energy": "Sc 59%, O 37%", "motion": "stretches Sc–O"}, {"frequency_cm-1": 402, "symmetry": "A1g", "relative_intensity": null, "raman_active": true, "kinetic_energy": "Sc 73%, O 22%", "motion": "stretches Sc–O"}, {"frequency_cm-1": 403, "symmetry": "Eg", "relative_intensity": null, "raman_active": true, "kinetic_energy": "O 98%"}, {"frequency_cm-1": 411, "symmetry": "A1u", "relative_intensity": null, "raman_active": false, "kinetic_energy": "Sc 88%"}, {"frequency_cm-1": 414, "symmetry": "Eu (⊥ c)", "relative_intensity": 11, "raman_active": false, "kinetic_energy": "O 97%"}, {"frequency_cm-1": 420, "symmetry": "B1g", "relative_intensity": null, "raman_active": true, "kinetic_energy": "Sc 85%"}, {"frequency_cm-1": 421, "symmetry": "B2u", "relative_intensity": null, "raman_active": false, "kinetic_energy": "Sc 67%, O 29%"}, {"frequency_cm-1": 425, "symmetry": "A2u (∥ c)", "relative_intensity": 0, "raman_active": false, "kinetic_energy": "O 64%, Sc 34%"}, {"frequency_cm-1": 426, "symmetry": "A2g", "relative_intensity": null, "raman_active": false, "kinetic_energy": "Sc 73%, O 22%"}, {"frequency_cm-1": 427, "symmetry": "B2g", "relative_intensity": null, "raman_active": true, "kinetic_energy": "O 62%, Sc 34%"}, {"frequency_cm-1": 462, "symmetry": "Eg", "relative_intensity": null, "raman_active": true, "kinetic_energy": "O 97%", "motion": "stretches Sc–O"}, {"frequency_cm-1": 467, "symmetry": "B1u", "relative_intensity": null, "raman_active": false, "kinetic_energy": "O 88%"}, {"frequency_cm-1": 480, "symmetry": "Eu (⊥ c)", "relative_intensity": 6, "raman_active": false, "kinetic_energy": "O 98%", "motion": "stretches Sc–O"}, {"frequency_cm-1": 481, "symmetry": "Eg", "relative_intensity": null, "raman_active": true, "kinetic_energy": "O 96%", "motion": "stretches Sc–O"}, {"frequency_cm-1": 498, "symmetry": "B1u", "relative_intensity": null, "raman_active": false, "kinetic_energy": "O 96%", "motion": "stretches Sc–O"}, {"frequency_cm-1": 499, "symmetry": "A1g", "relative_intensity": null, "raman_active": true, "kinetic_energy": "O 95%", "motion": "stretches Sc–O"}, {"frequency_cm-1": 502, "symmetry": "B2g", "relative_intensity": null, "raman_active": true, "kinetic_energy": "O 71%, Sc 28%"}, {"frequency_cm-1": 505, "symmetry": "A1g", "relative_intensity": null, "raman_active": true, "kinetic_energy": "O 70%, Sc 27%"}, {"frequency_cm-1": 516, "symmetry": "Eg", "relative_intensity": null, "raman_active": true, "kinetic_energy": "O 99%", "motion": "stretches Sc–O"}, {"frequency_cm-1": 517, "symmetry": "Eu (⊥ c)", "relative_intensity": 1, "raman_active": false, "kinetic_energy": "O 99%", "motion": "stretches Sc–O"}, {"frequency_cm-1": 526, "symmetry": "A2u (∥ c)", "relative_intensity": 23, "raman_active": false, "kinetic_energy": "O 98%", "motion": "stretches Sc–O"}, {"frequency_cm-1": 534, "symmetry": "Eg", "relative_intensity": null, "raman_active": true, "kinetic_energy": "O 96%", "motion": "stretches Sc–O"}, {"frequency_cm-1": 535, "symmetry": "Eu (⊥ c)", "relative_intensity": 20, "raman_active": false, "kinetic_energy": "O 96%", "motion": "stretches Sc–O"}, {"frequency_cm-1": 556, "symmetry": "Eg", "relative_intensity": null, "raman_active": true, "kinetic_energy": "O 92%", "motion": "stretches Sc–O"}, {"frequency_cm-1": 557, "symmetry": "Eu (⊥ c)", "relative_intensity": 34, "raman_active": false, "kinetic_energy": "O 92%", "motion": "stretches Sc–O"}, {"frequency_cm-1": 638, "symmetry": "B1u", "relative_intensity": null, "raman_active": false, "kinetic_energy": "O 84%", "motion": "stretches Sc–O"}, {"frequency_cm-1": 642, "symmetry": "A2u (∥ c)", "relative_intensity": 0, "raman_active": false, "kinetic_energy": "O 94%", "motion": "stretches Sc–O"}, {"frequency_cm-1": 655, "symmetry": "B2g", "relative_intensity": null, "raman_active": true, "kinetic_energy": "O 92%", "motion": "stretches Sc–O"}, {"frequency_cm-1": 712, "symmetry": "Eu (⊥ c)", "relative_intensity": 1, "raman_active": false, "kinetic_energy": "O 99%", "motion": "stretches Sc–O"}, {"frequency_cm-1": 716, "symmetry": "Eg", "relative_intensity": null, "raman_active": true, "kinetic_energy": "O 100%", "motion": "stretches Sc–O"}]}, "structure": {"cell": {"a": 5.78, "c": 19.909}, "sites": [["Ba", "4f", 0.2387, 0.2387, 0], ["Gd", "8j", 0.2195, 0.2195, 0.1854], ["Sc", "8j", 0.2406, 0.2406, 0.3958], ["O", "4e", 0, 0, 0.0951], ["O", "4e", 0, 0, 0.3667], ["O", "4g", 0.2859, 0.7141, 0], ["O", "8h", 0, 0.5, 0.1171], ["O", "8j", 0.3207, 0.3207, 0.2876]], "relaxed_in": "r²SCAN", "starting_structure": "a calculated one from the Materials Project"}, "ground_state": {"method": "r²SCAN", "program": "dft", "energy_above_hull_meV_per_atom": 0, "magnetic_order": "antiferromagnetic", "kind_of_order_is_decided_in_this_method": false}, "notes_on_the_results": {"notes": ["The Born charges, as means over directions and each element's atoms, are 2.76 for Ba, 3.84 for Gd, 3.97 for Sc and −2.62 for O. A line's dipole needn't follow from the mean Born charges, since their principal values run from −3.69 to −1.81 for O.", "The remaining notes are on the crystal's structure and ground state.", "The magnetic order is undecided, since the lowest states are too close to rank with confidence.", "The gap depends on the order: in r²SCAN and on the same k-points, another state, with a net moment of 3.5 μB per formula unit, has a gap that is 0.07 eV narrower."]}, "run_times": {"this_property": ["r²SCAN finite-difference Γ-point phonons with their ground state (48 atoms, 16 k-points, spin-polarised): 52 min on 16 vCPUs (Intel Xeon).", "r²SCAN single point with Berry-phase polarisation, 39 runs (48 atoms, 32 k-points, spin-polarised): 47 s to 4.8 min each on 16 vCPUs, summing to 58 min.", "HSE06 single point (48 atoms, 9 k-points, spin-polarised): 64 s on 16 vCPUs (AMD EPYC).", "HSE06 DFPT permittivity and Born charges with their ground state (48 atoms, 9 k-points, further k-points of its own for the field's response, spin-polarised): 23 min on 32 vCPUs (Intel Xeon).", "Together these used 42 vCPU-hours."]}}